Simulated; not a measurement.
{"formula": "CsNBr", "space_group": "P-3m1", "property": "Bader charges", "method": {"name": "r²SCAN+rVV10, with Bader's analysis of the density", "program": "our DFT code", "known_error": "In our tests on over 100 crystals, our DFT code's and VASP's mean charges of an element differed by 0.01 e in the median, and by about 0.3 e at most, in perchlorates, where our DFT code's match a calculation with all the electrons."}, "notes": ["A Bader charge is not an oxidation state: in a salt it's usually smaller, and in an alloy it also counts how the atoms share the space.", "Our own script averages the atoms' charges, and gives any maximum of the density on a bond between two like atoms of a non-metal or metalloid to those atoms.", "The remaining notes are on the crystal's structure and ground state.", "The gap in r²SCAN+rVV10 is typically 20 to 30% too narrow, by our tests."], "structure": {"cell": {"a": 6.145, "c": 7.174}, "sites": [["Cs", "2d", "1/3", "2/3", 0.2446], ["N", "2c", 0, 0, 0.4237], ["Br", "2d", "1/3", "2/3", 0.7446]], "relaxed_in": "r²SCAN+rVV10", "starting_structure": "a calculated one from the Open Quantum Materials Database"}, "values": {"mean_charges_e": {"Cs": 0.85, "N": -0.02, "Br": -0.82}, "mean_basin_volumes_Å3": {"Cs": 40.0, "N": 18.8, "Br": 46.7}}, "ground_state": {"method": "r²SCAN+rVV10", "program": "our DFT code", "energy_above_hull_meV_per_atom": 61, "magnetic_order": "none"}, "notes_on_the_results": {"notes": ["The basins leave out 10% of the cell, where the density is under 0.001 electrons per bohr³.", "The remaining notes are on the crystal's structure and ground state.", "The crystal's relaxation began in space group C2/m with 6 atoms in the primitive cell, and ended within 0.03 Å of the higher symmetry of space group P-3m1."]}, "run_times": {"this_property": ["Our DFT code, r²SCAN+rVV10 single point with Bader charges (6 atoms, 180 k-points): 24 s on 4 vCPUs (Intel Xeon)."]}}